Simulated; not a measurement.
{"formula": "FeU3(PO4)6", "space_group": "R3", "property": "Bader charges", "method": {"name": "r²SCAN+U (U = 2.5 eV on Fe and 1 eV on uranium), with Bader's analysis of the density", "program": "our DFT code", "known_error": "In our tests on over 100 crystals, our DFT code's and VASP's mean charges of an element differed by 0.01 e in the median, and by about 0.3 e at most, in perchlorates, where our DFT code's match a calculation with all the electrons."}, "notes": ["Sites are numbered by element in the order of the structure's list, and are given only where an element's atoms differ by 0.05 e or more.", "A Bader charge is not an oxidation state: in a salt it's usually smaller, and in an alloy it also counts how the atoms share the space.", "Our own script averages the atoms' charges, and gives any maximum of the density on a bond between two like atoms of a non-metal or metalloid to those atoms.", "The values leave out spin–orbit coupling.", "The remaining notes are on the crystal's structure and ground state.", "The ground state's moments on uranium are the spins alone, without the orbital moments that spin–orbit coupling brings. The real moments on uranium, and their order, may be quite different, or they may vanish.", "In our tests on oxides, the gap in r²SCAN with a U missed measured ones by 0.5 eV on average, and was about as often too wide as too narrow.", "With spin–orbit coupling a gap in r²SCAN+U is usually too narrow, so it needn't be nearer the real one than the gap without.", "r²SCAN+U can choose the wrong magnetic order, or give one to a crystal that really has none."], "values": {"mean_charges_e": {"Fe": 2.14, "U": 3.07, "P": 3.9, "O": -1.45}, "charges_of_unlike_sites_e": {"O1": -1.43, "O2": -1.43, "O3": -1.51, "O4": -1.43, "O5": -1.42, "O6": -1.43, "O7": -1.42, "O8": -1.5}, "mean_basin_volumes_Å3": {"Fe": 7.4, "U": 15.7, "P": 2.9, "O": 17.2}}, "structure": {"cell": {"a": 9.007, "c": 23.325}, "sites": [["Fe", "3a", 0, 0, 0.0017], ["U", "3a", 0, 0, 0.2147], ["U", "3a", 0, 0, 0.5009], ["U", "3a", 0, 0, 0.7126], ["P", "9b", 0.0097, 0.2794, 0.1022], ["P", "9b", 0.0202, 0.7171, 0.608], ["O", "9b", 0.0043, 0.8018, 0.2649], ["O", "9b", 0.0402, 0.2199, 0.7612], ["O", "9b", 0.0476, 0.2007, 0.0519], ["O", "9b", 0.0376, 0.826, 0.5539], ["O", "9b", 0.1595, 0.6971, 0.325], ["O", "9b", 0.1552, 0.4718, 0.8254], ["O", "9b", 0.1608, 0.4623, 0.1129], ["O", "9b", 0.1829, 0.7162, 0.6189]], "relaxed_in": "r²SCAN+U (U = 2.5 eV on Fe and 1 eV on uranium)", "starting_structure": "a guess, made by putting other elements into another crystal's structure, and relaxing or resizing it with learned potentials"}, "ground_state": {"method": "r²SCAN+U", "program": "our DFT code", "energy_above_hull_meV_per_atom": 0, "magnetic_order": "ferromagnetic"}, "notes_on_the_results": {"notes": ["The basins leave out 11% of the cell, where the density is under 0.001 electrons per bohr³."]}, "run_times": {"this_property": ["Our DFT code, r²SCAN+U single point with Bader charges (34 atoms, 4×4×4 k-mesh, spin-polarised): 1.8 min on 16 vCPUs (Intel Xeon)."]}}